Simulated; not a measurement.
{"formula": "DySI", "space_group": "Pmmn", "property": "Seebeck coefficient against doping and temperature", "of": {"carriers": "electrons"}, "method": {"name": "Boltzmann equation at a constant relaxation time, on r²SCAN's bands with spin–orbit coupling and without rVV10", "program": "VASP 6.6.1 and BoltzTraP2 26.3.1", "known_error": "In our only tests with gaps over 1 eV in r²SCAN, on three oxides and TiCoSb, whose gaps reach 2.2 eV, it fell short of all 14 measured coefficients, typically by a third. Our checks add no k-points between the lines that a note describes, so a value can occasionally be off by several times what they show, above all where many bands cross near an edge, as in a supercell."}, "notes": ["The bands are VASP's, with its own PAW files, since our DFT code can't give spin–orbit coupling with the PAW files that we made to hold 4f in the core. So their gap without the coupling can differ from the ground state's.", "Each mass is that of one parabolic band with as many electrons and the same conductivity or Seebeck coefficient.", "The values without an axis are for grains of all orientations side by side.", "While one sign of carrier conducts, the coefficient depends on how the relaxation time changes with energy, and not on its length. The second set of values has scattering in proportion to the density of states, which in doped crystals missed measurements by more, nearly always falling short, and sometimes had the wrong sign.", "Doping only moves the Fermi level in the static crystal's bands, which is crude at 10²¹ per cm³. Phonon drag and polarons are left out, and whether the crystal can be so doped or so heated isn't calculated.", "The remaining notes are on the crystal's structure and ground state.", "Dy is calculated as trivalent, with its 4f electrons held in the core, so their moment and levels are left out. Its PAW file is pslibrary's, regenerated with an added f projector that was set by agreement with VASP.", "The gap in r²SCAN+rVV10 is usually too narrow, but the 4f levels that are left out, above all Pr's and Tb's, can really lie inside a wide gap, and make the real one narrower still.", "With spin–orbit coupling a gap in r²SCAN+rVV10 is usually too narrow, so it needn't be nearer the real one than the gap without.", "The ground state's values with spin–orbit coupling are our DFT code's without it, plus the changes that VASP finds in r²SCAN, since our DFT code can't add it with our PAW files that hold 4f electrons in the core."], "caution": "Some of these results are doubtful; see the notes after them.", "values": {"net_doping_per_cm3": [1e+18, 1e+19, 1e+20, 1e+21], "seebeck_coefficient_microvolt_per_K": {"300 K": [-612, -419, -252, -116], "600 K": [-752, -554, -359, -176], "900 K": [-799, -600, -403, -209]}, "seebeck_coefficient_with_scattering_by_density_of_states_microvolt_per_K": {"300 K": [-452, -258, -90, -73], "600 K": [-626, -429, -244, -135], "900 K": [-728, -530, -338, -183]}, "seebeck_coefficient_by_axis_microvolt_per_K": {"a": {"300 K": [-580, -386, -221, -103], "600 K": [-732, -534, -341, -169], "900 K": [-790, -592, -395, -206]}, "b": {"300 K": [-692, -497, -316, -137], "600 K": [-786, -588, -390, -192], "900 K": [-816, -618, -420, -220]}, "c": {"300 K": [-575, -381, -207, -61], "600 K": [-681, -483, -287, -99], "900 K": [-718, -519, -321, -123]}}, "conductivity_over_relaxation_time_1e18_per_ohm_m_s": {"300 K": [0.028, 0.27, 2.5, 20], "600 K": [0.021, 0.21, 2.1, 20], "900 K": [0.02, 0.2, 2.0, 19]}, "conductivity_over_relaxation_time_by_axis_1e18_per_ohm_m_s": {"a": {"300 K": [0.045, 0.44, 3.8, 24], "600 K": [0.028, 0.28, 2.7, 23], "900 K": [0.024, 0.24, 2.4, 23]}, "b": {"300 K": [0.025, 0.25, 2.6, 31], "600 K": [0.03, 0.3, 3.0, 32], "900 K": [0.032, 0.32, 3.2, 32]}, "c": {"300 K": [0.013, 0.13, 1.1, 5.9], "600 K": [0.0065, 0.064, 0.61, 4.2], "900 K": [0.0042, 0.042, 0.41, 3.1]}}, "fermi_level_above_the_conduction_band_bottom_eV": {"300 K": [-0.1, -0.04, 0.03, 0.12], "600 K": [-0.29, -0.17, -0.05, 0.09], "900 K": [-0.5, -0.32, -0.14, 0.06]}, "conductivity_mass_in_electron_masses": {"300 K": [1.0, 1.0, 1.1, 1.4], "600 K": [1.3, 1.3, 1.3, 1.4], "900 K": [1.4, 1.4, 1.4, 1.5]}, "seebeck_mass_in_electron_masses": {"300 K": [2.5, 2.6, 3.2, 4.3], "600 K": [3.7, 3.7, 3.8, 3.9], "900 K": [3.5, 3.5, 3.5, 3.5]}, "highest_power_factor_over_relaxation_time_1e10_W_per_m_K2_s": {"300 K": 28, "600 K": 62, "900 K": 85}, "doping_at_that_power_factor_per_cm3": {"300 K": 7e+20, "600 K": 1e+21, "900 K": 1e+21}, "seebeck_coefficient_at_that_power_factor_microvolt_per_K": {"300 K": -135, "600 K": -176, "900 K": -209}, "gap_of_these_bands_eV": 2.8}, "structure": {"origin_choice": 2, "cell": {"a": 4.158, "b": 5.33, "c": 9.15}, "sites": [["Dy", "2a", 0.25, 0.25, 0.1219], ["S", "2b", 0.25, 0.75, 0.0717], ["I", "2b", 0.25, 0.75, 0.6379]], "relaxed_in": "r²SCAN+rVV10", "starting_structure": "a calculated one from the Materials Project"}, "ground_state": {"method": "r²SCAN+rVV10", "program": "our DFT code", "energy_above_hull_meV_per_atom": 0, "magnetic_order_without_4f_moments": "none"}, "notes_on_the_results": {"notes": ["The bands have a gap of 2.80 eV, against a gap of 2.98 eV without spin–orbit coupling. The 4f electrons of Dy are held in the core. That leaves out their moments, which would scatter the carriers, and their levels, which may lie in the gap and trap them.", "Within 0.3 eV of their bottom, the conduction bands have minima at Γ (one valley), at a point near k = (0.24, 0, 0.5) (2 valleys, 0.05 eV higher), at a point near k = (0.5, 0.12, 0) (2 valleys, 0.19 eV higher) and at a point near k = (0.07, 0, 0.17) (2 valleys, 0.21 eV higher). Here k is in the reciprocal axes of the conventional cell. Valleys with a barrier of under 15 meV between them count as one. Where two bands cross, the interpolation can make the crossing look like a valley.", "The sums count the calculated bands' states within 1.2 eV of the band edges, with BoltzTraP2's limit on the Fermi function's argument (fd._FD_XMAX) set to 60. For the second set, our script finds the mean squared velocity at each energy in bins of 0.005 meV, on up to eight randomly shifted k-meshes.", "BoltzTraP2 interpolated the bands from 827 k-points that symmetry leaves distinct, and misses further points near the edges by about 1 meV. The crystal's lattice planes lie up to 9.1 Å apart, so each k-point near a band edge was put on a line of 12 across the zone, at right angles to those planes. As a check, the sums were repeated with lines of half as many, and with a Fourier series that is smoother from one line to the next, each time with other random shifts. That changes the given tables of Seebeck coefficients and conductivities by 2% or less, with a coefficient's size taken as at least 86 μV/K and at most 500.", "The highest power factor is sought among the dopings of 10¹⁷ to 10²¹ per cm³ that give the coefficient the carriers' own sign, and leave the Fermi level within 0.5 eV of the gap. At 600 and 900 K it is still rising at one of those limits.", "The remaining notes are on the crystal's structure and ground state.", "The ground state's band edges weren't searched for again with spin–orbit coupling, so its gap with that may be too wide."]}, "run_times": {"this_property": ["VASP, r²SCAN single point, 2 runs (6 atoms): 22 s (24 k-points, light settings) and 58 s (108 k-points) on 4 vCPUs (AMD EPYC).", "VASP, r²SCAN single point with band energies (6 atoms, 48 k-points, bands at 120 k-points): 2.8 min on 4 vCPUs (AMD EPYC).", "VASP, r²SCAN+SOC single point with band energies, 5 runs (6 atoms, 48 k-points): from 4.1 min (bands at 42 k-points) to 16 min (bands at 206 k-points) on 16 vCPUs, summing to 59 min.", "BoltzTraP2, band interpolation and Boltzmann transport, 3 runs (6 atoms, 9 bands): from 23 s (627 irreducible k-points) to 27 s (827 irreducible k-points) on 4 vCPUs (Intel Xeon), summing to 73 s.", "BoltzTraP2, band interpolation and search for valleys (6 atoms, 9 bands, 421 irreducible k-points): 2 s on 4 vCPUs (AMD EPYC).", "Together these used 16 vCPU-hours."]}}